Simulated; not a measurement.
{"title": "The residual resistivity of Mo (bcc) with Cu on sites of Mo, 12.0 for each 100 of all its sites", "composition, at.%": {"Mo": 88.0, "Cu": 12.0}, "the perfect crystal": "Mo (bcc), Im-3m (229)", "series": ["The residual resistivity of Mo (bcc) with Cu on sites of Mo", "The residual resistivity of Mo (bcc) with defects, about 12 for each 100 of all the crystal's sites", "The residual resistivity of metals with Cu on sites of the host, about 12 for each 100 of all the crystal's sites"], "method": "The Kubo–Greenwood formula, summed by our own script on the levels and velocities of plane-wave PAW DFT in VASP 6.6.1, in r²SCAN, PBEsol and LDA, all on structures that PBEsol relaxed at 400 eV on 2×2×2 k-points. Each method has one self-consistent run on each cell, on 8 other inequivalent k-points, at 400 eV, with a Gaussian smearing of 0.1 eV and the PBE PAW datasets Cu and Mo. The runs have no spin, and no moments were tried. A periodic cell conducts perfectly by itself, so each one's conductivity, as a mean over directions, was summed with an added scattering rate η of 0.1 to 0.5 eV (a Lorentzian's half width), and fitted to 1/(ρ + aη) + cη. The result is the cells' mean ρ, and the extrapolation is our own. The atoms are at rest, so it leaves out phonons, as well as grain boundaries, surfaces, spin–orbit coupling and localisation beyond the cell.", "structures found by": "Three supercells of different shapes each had 200 Mo sites. In each, 24 random Mo atoms were replaced by Cu. Each cell was shaken and relaxed on the learned potential PET-MAD, and PBEsol then relaxed its atoms and its cell. The disorder is frozen in, and wasn't annealed. We didn't calculate whether the crystal would hold so much, or would hold it in this form, so a real film may instead have other defects, clusters or a second phase.", "our tests": "We compared about 680 of our results with about 3 defects for each 100 sites, in PBEsol, with the dilute limit by another method and program, which they needn't match exactly. In hosts with ample carriers, about 530 defects with no spin gave a median of 0.99 times that limit, with four fifths between 0.78 and 1.22 times, and all between 0.3 and 2.5. Another 70 weak scatterers, whose limit is under 5 µΩ·cm, gave 0.8 to 2.3 times, and 34 that were run with spin 0.2 to 1.9. In semimetals and other hosts with few carriers, 46 gave 0.1 to 3.3 times. That leaves out the cases that we call unresolved and ten whose guests lay in another place, and no larger amount was compared. The functionals share these errors, so their spread is no bound on them.", "lab check": "This method narrowly passed its lab check on crystals. r²SCAN (or PBEsol, for three with moments) was off by a factor of 1.32 on average, where our limit for passing is 1.35, against the measured residual resistivities of 21 crystals with 2 to 26% of vacancies or solutes. It gave 0.6 to 1.3 times the measured value, but 3.5 times for one nitride whose perfect crystal is unstable. It put in the right order all ten pairs that differ only in amount, and whose measured values differ by over 20%. None had interstitials or exchanged atoms, and none was of NiAl, TiN, Ru, Mo, Rh or Ir.", "results": {"r²SCAN": {"the residual resistivity, in µΩ·cm": 56.0, "the same from each cell alone, µΩ·cm": [59.5, 54.6, 53.9], "the same from η of 0.2 to 0.6 eV, µΩ·cm": 57.8, "the same for the perfect crystal, which should give zero, µΩ·cm": 0.1, "states at the Fermi level, per eV and atom": 0.62, "the perfect crystal's states there": 0.52}, "PBEsol": {"the residual resistivity, in µΩ·cm": 56.1, "the same from each cell alone, µΩ·cm": [59.7, 54.3, 54.3], "the same from η of 0.2 to 0.6 eV, µΩ·cm": 57.7, "the same for the perfect crystal, which should give zero, µΩ·cm": 0.1, "states at the Fermi level, per eV and atom": 0.67, "the perfect crystal's states there": 0.57}, "LDA": {"the residual resistivity, in µΩ·cm": 55.8, "the same from each cell alone, µΩ·cm": [59.5, 53.7, 54.1], "the same from η of 0.2 to 0.6 eV, µΩ·cm": 57.3, "the same for the perfect crystal, which should give zero, µΩ·cm": 0.1, "states at the Fermi level, per eV and atom": 0.67, "the perfect crystal's states there": 0.57}}, "the methods' range, as % of their mean": 1, "the resistivity over the number of defects for each 100 of all the sites, µΩ·cm": {"r²SCAN": 4.7, "PBEsol": 4.7, "LDA": 4.6}, "each element's rough share of the states at the Fermi level within the atoms' spheres, in r²SCAN, %": {"Mo": 92, "Cu": 8}, "the relaxed cells, in PBEsol": {"density, g/cm³": 10.3, "the perfect crystal's density, g/cm³": 10.5, "swelling over the perfect crystal with as many sites, % by volume (unsure by 0.5 points or more)": -2.4, "the largest principal strain of any cell against the perfect crystal, at equal volumes, % (unsure by up to 2 points)": 0.4, "rms move of the atoms from their sites, Å": 0.06, "shortest and typical distance from an atom of the first element to the nearest of the second, Å": {"Cu–Cu": [2.56, 2.88], "Cu–Mo": [2.61, 2.67], "Mo–Mo": [2.56, 2.63]}}, "the first cell": {"vectors, Å": [[-3.075, -6.188, -12.434], [3.082, -12.36, 6.207], [-13.909, -1.543, 4.679]], "atoms, Å": [["Cu", -1.46, -13.91, -7.75], ["Cu", -12.37, -12.36, -6.15], ["Cu", -12.36, -18.56, 0.05], ["Cu", -9.29, -15.45, -3.02], ["Cu", -13.88, -13.95, -1.6], ["Cu", -9.27, -9.3, -6.25], ["Cu", -15.41, -9.24, -3.02], ["Cu", 0.03, -12.39, -3.13], ["Cu", -6.19, -15.45, 3.11], ["Cu", 0.02, -12.35, 0.03], ["Cu", -13.92, -7.75, -1.57], ["Cu", -12.44, -9.25, -0.07], ["Cu", -3.05, -6.23, -3.11], ["Cu", -3.09, -12.35, 3.14], ["Cu", -12.35, -9.28, 3.19], ["Cu", -10.81, -10.77, 4.67], ["Cu", -3.06, -6.19, 0.02], ["Cu", -6.21, -12.4, 6.17], ["Cu", -9.38, -6.19, 3.04], ["Cu", -6.13, -6.18, 3.09], ["Cu", -1.54, -1.52, -1.55], ["Cu", -9.26, -12.33, 9.26], ["Cu", -6.2, -9.2, 6.12], ["Cu", -1.61, -7.73, 4.65], ["Mo", -9.35, -18.51, -3.16], ["Mo", -7.78, -17.0, -4.67], ["Mo", -6.26, -15.47, -6.2], ["Mo", -6.21, -18.57, -3.13], ["Mo", -4.64, -17.0, -4.67], ["Mo", -3.08, -15.44, -6.22], ["Mo", -1.47, -16.99, -4.66], ["Mo", -13.88, -13.93, -4.61], ["Mo", -13.89, -16.99, -1.53], ["Mo", -12.31, -15.57, -3.14], ["Mo", -10.77, -13.92, -4.65], ["Mo", -9.32, -12.38, -6.27], ["Mo", -7.69, -10.83, -7.75], ["Mo", -6.16, -9.27, -9.32], ["Mo", -4.62, -7.72, -10.94], ["Mo", -10.83, -17.04, -1.53], ["Mo", -7.74, -13.91, -4.66], ["Mo", -6.2, -12.35, -6.22], ["Mo", -4.62, -10.87, -7.76], ["Mo", -3.07, -9.28, -9.33], ["Mo", -7.74, -17.04, -1.55], ["Mo", -6.25, -15.47, -3.1], ["Mo", -4.64, -13.91, -4.72], ["Mo", -3.06, -12.38, -6.22], ["Mo", -1.55, -10.82, -7.8], ["Mo", -4.65, -17.0, -1.56], ["Mo", -3.11, -15.45, -3.13], ["Mo", -1.55, -13.91, -4.74], ["Mo", -0.02, -15.38, -3.1], ["Mo", -15.43, -9.22, -6.15], ["Mo", -13.92, -7.75, -7.76], ["Mo", -13.9, -10.8, -4.64], ["Mo", -12.29, -9.35, -6.19], ["Mo", -10.84, -7.75, -7.77], ["Mo", -12.35, -12.41, -3.2], ["Mo", -10.79, -10.84, -4.62], ["Mo", -7.69, -7.72, -7.78], ["Mo", -6.17, -6.17, -9.33], ["Mo", -12.36, -15.54, 0.0], ["Mo", -10.9, -13.91, -1.54], ["Mo", -9.26, -12.43, -3.11], ["Mo", -7.71, -10.84, -4.64], ["Mo", -6.22, -9.27, -6.21], ["Mo", -4.56, -7.75, -7.78], ["Mo", -3.09, -6.17, -9.28], ["Mo", -10.81, -17.0, 1.58], ["Mo", -9.28, -15.46, -0.05], ["Mo", -7.72, -13.9, -1.53], ["Mo", -6.15, -12.37, -3.11], ["Mo", -4.61, -10.82, -4.65], ["Mo", -3.09, -9.29, -6.2], ["Mo", -7.73, -17.01, 1.53], ["Mo", -6.18, -15.47, 0.04], ["Mo", -4.63, -13.91, -1.58], ["Mo", -3.03, -12.35, -3.1], ["Mo", -1.53, -10.85, -4.7], ["Mo", -3.09, -15.44, -0.01], ["Mo", -1.54, -13.89, -1.56], ["Mo", 0.01, -15.38, 0.0], ["Mo", -13.86, -7.74, -4.61], ["Mo", -12.42, -6.22, -6.22], ["Mo", -13.9, -10.94, -1.56], ["Mo", -12.38, -9.31, -3.06], ["Mo", -10.82, -7.75, -4.65], ["Mo", -9.28, -6.26, -6.21], ["Mo", -12.36, -12.34, -0.03], ["Mo", -10.83, -10.83, -1.55], ["Mo", -9.27, -9.27, -3.14], ["Mo", -7.71, -7.73, -4.64], ["Mo", -6.16, -6.19, -6.21], ["Mo", -4.62, -4.63, -7.76], ["Mo", -12.33, -15.45, 3.14], ["Mo", -10.9, -13.91, 1.55], ["Mo", -9.29, -12.36, 0.01], ["Mo", -7.72, -10.81, -1.54], ["Mo", -6.17, -9.26, -3.09], ["Mo", -4.62, -7.73, -4.68], ["Mo", -3.05, -6.15, -6.14], ["Mo", -9.23, -15.44, 3.09], ["Mo", -7.76, -13.89, 1.55], ["Mo", -6.16, -12.35, 0.02], ["Mo", -4.61, -10.81, -1.55], ["Mo", -3.06, -9.21, -3.11], ["Mo", -1.46, -7.8, -4.7], ["Mo", -4.65, -13.9, 1.52], ["Mo", -3.04, -12.34, 0.05], ["Mo", -1.52, -10.81, -1.57], ["Mo", -13.88, -10.9, 1.58], ["Mo", -1.54, -13.92, 1.56], ["Mo", 1.55, -13.91, 1.62], ["Mo", -15.46, -6.21, -3.14], ["Mo", -12.35, -6.19, -3.1], ["Mo", -10.84, -7.73, -1.57], ["Mo", -9.24, -6.13, -3.09], ["Mo", -7.7, -4.65, -4.67], ["Mo", -12.35, -12.33, 3.09], ["Mo", -10.81, -10.8, 1.59], ["Mo", -9.32, -9.27, -0.02], ["Mo", -7.73, -7.71, -1.53], ["Mo", -6.11, -6.16, -3.08], ["Mo", -4.62, -4.63, -4.66], ["Mo", -10.88, -13.87, 4.67], ["Mo", -9.28, -12.33, 3.1], ["Mo", -7.73, -10.8, 1.57], ["Mo", -6.19, -9.26, 0.02], ["Mo", -4.61, -7.73, -1.54], ["Mo", -1.53, -4.64, -4.67], ["Mo", -9.29, -15.45, 6.2], ["Mo", -7.79, -13.9, 4.65], ["Mo", -6.14, -12.39, 3.16], ["Mo", -4.64, -10.81, 1.56], ["Mo", -3.06, -9.2, -0.01], ["Mo", -1.43, -7.73, -1.54], ["Mo", -4.59, -13.94, 4.7], ["Mo", -1.55, -10.78, 1.54], ["Mo", 0.06, -9.35, 0.04], ["Mo", -1.47, -13.9, 4.68], ["Mo", -0.08, -12.34, 3.07], ["Mo", -12.32, -12.33, 6.26], ["Mo", -13.9, -4.68, -1.53], ["Mo", -13.97, -7.75, 1.54], ["Mo", -12.37, -6.25, 0.02], ["Mo", -10.83, -4.66, -1.53], ["Mo", -10.88, -7.76, 1.52], ["Mo", -9.26, -6.16, 0.06], ["Mo", -7.71, -4.65, -1.54], ["Mo", -6.22, -3.04, -3.1], ["Mo", -9.32, -9.18, 3.09], ["Mo", -7.73, -7.72, 1.56], ["Mo", -6.12, -6.18, 0.06], ["Mo", -4.62, -4.63, -1.54], ["Mo", -3.11, -3.15, -3.1], ["Mo", -10.86, -13.9, 7.73], ["Mo", -9.19, -12.35, 6.25], ["Mo", -7.8, -10.78, 4.63], ["Mo", -6.2, -9.21, 3.18], ["Mo", -4.62, -7.76, 1.57], ["Mo", -1.5, -4.59, -1.55], ["Mo", -7.74, -13.94, 7.78], ["Mo", -4.67, -10.79, 4.66], ["Mo", -3.1, -9.34, 3.09], ["Mo", -1.5, -7.73, 1.63], ["Mo", -0.04, -6.2, 0.03], ["Mo", -3.16, -12.36, 6.17], ["Mo", -1.52, -10.74, 4.67], ["Mo", 0.02, -9.27, 3.14], ["Mo", -0.03, -12.35, 6.21], ["Mo", 1.62, -10.79, 4.66], ["Mo", -13.9, -4.66, 1.57], ["Mo", -12.3, -6.23, 3.12], ["Mo", -10.86, -4.63, 1.55], ["Mo", -9.28, -3.04, -0.05], ["Mo", -12.36, -9.24, 6.25], ["Mo", -10.83, -7.73, 4.72], ["Mo", -7.73, -4.64, 1.55], ["Mo", -6.18, -3.08, 0.01], ["Mo", -10.79, -10.78, 7.7], ["Mo", -9.21, -9.17, 6.21], ["Mo", -7.79, -7.65, 4.6], ["Mo", -4.63, -4.59, 1.55], ["Mo", -3.08, -3.15, 0.02], ["Mo", -7.7, -10.75, 7.69], ["Mo", -4.55, -7.7, 4.67], ["Mo", -3.14, -6.17, 3.04], ["Mo", -1.51, -4.61, 1.58], ["Mo", 0.03, -3.1, 0.01], ["Mo", 0.0, -6.18, 3.13], ["Mo", -12.44, -3.05, 3.12], ["Mo", -12.28, -6.16, 6.23], ["Mo", -10.81, -4.62, 4.67], ["Mo", -9.3, -3.14, 3.1], ["Mo", -7.75, -1.55, 1.59], ["Mo", -7.79, -4.68, 4.61], ["Mo", -6.19, -3.16, 3.17], ["Mo", -4.65, -1.53, 1.56], ["Mo", -13.89, -20.05, -1.53]]}, "run_times": ["relaxations with the learned potential PET-MAD, and not DFT, 4 runs (200 atoms): 15 to 41 s each on 4 vCPUs (AMD EPYC, Intel Xeon).", "PBEsol relaxation, in VASP, 6 runs (200 atoms): 509 to 4,918 s each on 32 vCPUs (AMD EPYC).", "r²SCAN single point with optical matrix elements, in VASP, 6 runs (200 atoms): 2,181 to 5,800 s each on 32 vCPUs (AMD EPYC).", "PBEsol single point with optical matrix elements, in VASP, 6 runs (200 atoms): 1,168 to 4,778 s each on 32 vCPUs (AMD EPYC, Intel Xeon).", "LDA single point with optical matrix elements, in VASP, 6 runs (200 atoms): 1,130 to 6,294 s each on 32 vCPUs (AMD EPYC, Intel Xeon)."]}